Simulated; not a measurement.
{"formula": "Pb(AsF6)F", "space_group": "P-1", "property": "relaxed structure and formation energy", "method": {"name": "r²SCAN+rVV10", "program": "dft", "known_error": "On crystals of molecules or chains in our tests, it missed measured formation enthalpies by 0.07 eV per atom and volumes by 3% on average; but in 131 F-rich crystals, r²SCAN+rVV10, mostly without a U, made every volume smaller than the measured one, by 6% on average. Its competing phases and elements may have used any of our builds. Put on one zero, their energies agreed within 0.13 meV per atom in nine of ten, but about one magnetic run in fifty ended in another state."}, "notes": ["A learned potential took the relaxation's first steps, and DFT finished it. No distortion of lower symmetry was looked for, except any that an order of spins or orbitals brings, so the crystal may be unstable against one.", "The values with spin–orbit coupling rest on a further run, with no atom moved. All the others leave it out. In our tests on four compounds of Pb, formation energies lay 0.12 eV per atom below measured enthalpies on average without the coupling, and 0.03 below with it.", "The hull is built from a list of measured and predicted phases of these elements, in the same method. Most of those were relaxed by a learned potential and then loosely by DFT, which in a few left the potential's cell as it was.", "Without spin–orbit coupling, which lowers free atoms of Tl, Pb, Bi and Po, the cohesive energy is too high.", "A label such as F1 counts that element's sites, in the structure's order.", "The formation energy is relative to fcc Pb, grey As and F₂ molecules.", "Our list of phases has no other structure of this formula, so none was compared.", "Without spin–orbit coupling, the gap in r²SCAN+rVV10 of a halide of Tl or Pb is typically about 10% too narrow.", "With spin–orbit coupling a gap in r²SCAN+rVV10 is usually too narrow, so it needn't be nearer the real one than the gap without."], "structure": {"cell": {"a": 4.608, "b": 7.194, "c": 7.355, "alpha": 106.36, "beta": 101.82, "gamma": 90.48}, "sites": [["Pb", "2i", 0.1753, 0.3466, 0.2914], ["As", "2i", 0.3508, 0.1868, 0.7858], ["F", "2i", 0.0702, 0.063, 0.8395], ["F", "2i", 0.1261, 0.185, 0.563], ["F", "2i", 0.2106, 0.4062, 0.8941], ["F", "2i", 0.2807, 0.5753, 0.5892], ["F", "2i", 0.3684, 0.6877, 0.2668], ["F", "2i", 0.4266, 0.8002, 0.9886], ["F", "2i", 0.4831, 0.9678, 0.6798]], "relaxed_in": "r²SCAN+rVV10", "before_relaxation": {"source": "a measured one from the Crystallography Open Database", "space_group": "P-1", "cell": {"a": 4.661, "b": 7.237, "c": 7.474, "alpha": 105.93, "beta": 101.49, "gamma": 90.66}, "sites": [["Pb", "2i", 0.1775, 0.3477, 0.2991], ["As", "2i", 0.3529, 0.1894, 0.7887], ["F", "2i", 0.0806, 0.0597, 0.8362], ["F", "2i", 0.1374, 0.1858, 0.5713], ["F", "2i", 0.2061, 0.4008, 0.8876], ["F", "2i", 0.2778, 0.5778, 0.5838], ["F", "2i", 0.3757, 0.6816, 0.2591], ["F", "2i", 0.4341, 0.7944, 0.9915], ["F", "2i", 0.4881, 0.9766, 0.6891]]}}, "values": {"formation_energy_eV_per_atom": -2.49, "energy_above_hull_meV_per_atom": 0, "cohesive_energy_eV_per_atom": 3.86, "band_gap_eV": 5.01, "gap_is_direct": false, "least_direct_gap_eV": 5.04, "density_g_per_cm3": 6.04, "volume_Å3_per_atom": 12.69, "magnetic_order": "none", "formation_energy_with_spin_orbit_eV_per_atom": -2.446, "band_gap_with_spin_orbit_eV": 4.88, "least_direct_gap_with_spin_orbit_eV": 4.91, "dimensions_of_bonding": 1, "is_polar": false, "nearest_neighbours_Å": {"As–F": 1.73, "Pb–F": 2.29}, "neighbours": {"Pb": "6 F at 2.29 to 2.80 Å [3 more F at 2.93 to 3.01 Å]", "As": "6 F (2 at 1.73, 2 at 1.74 and 2 at 1.75 Å) [AsF₆ octahedron]", "F1, F3 and F6": "1 As at 1.73 to 1.75 Å", "F2, F5 and F7": "1 As at 1.73 to 1.75 Å and 1 Pb at 2.62 to 2.80 Å (As–F–Pb 135 to 151°)", "F4": "3 Pb (1 at 2.29, 1 at 2.45 and 1 at 2.48 Å)"}, "shortest_distances_of_other_pairs_Å": {"Pb–Pb": 3.89}, "lowest_mixture_of_other_formulas": [{"formula": "Pb(AsF3)(AsF6)2", "space_group": "P2_12_12_1", "share_of_atoms": 0.528, "formation_energy_eV_per_atom": -2.39, "structure_is_by_analogy": true}, {"formula": "Pb3F8", "space_group": "Pna2_1", "share_of_atoms": 0.306, "formation_energy_eV_per_atom": -2.437, "structure_is_by_analogy": true}, {"formula": "AsF5", "space_group": "P6_3/mmc", "share_of_atoms": 0.167, "formation_energy_eV_per_atom": -2.247, "structure_is_from": "the Materials Project"}], "energy_above_that_mixture_meV_per_atom": -109}, "measured": ["Measured at an unlisted temperature: a = 4.661 Å, b = 7.237 Å, c = 7.474 Å, α = 105.93°, β = 101.49° and γ = 90.66° (Tramšek et al., Journal of Fluorine Chemistry 110, 123, 2001; COD 1535554). The relaxed volume is 3.6% smaller. In the measured cell, the relaxed fractional coordinates put every atom within 0.08 Å of its measured place.", "Measured: volume 13.17 Å³/atom (diffraction)."], "notes_on_the_results": {"notes": ["Through its 6 F, Pb shares edges with 2 Pb, and corners with 2 Pb (Pb–F–Pb 138°) and 3 As. Through its 6 F, As shares corners with 3 Pb.", "The strongest bonds, judged by their lengths, form chains, and the shortest contact between those is F–F at 2.72 Å.", "No moments survive from a start with parallel spins.", "The band gap is indirect, from Γ to the zone-boundary point k = (0, 0.5, −0.5). The least direct gap lies at the zone-boundary point k = (0, 0.5, −0.5). Here k is in the reciprocal axes of the conventional cell."]}, "run_times": {"relaxation_and_ground_state": ["r²SCAN+rVV10 single point (18 atoms, 45 k-points, spin-polarised): 9 s on 16 vCPUs (AMD EPYC).", "r²SCAN+rVV10 single point (18 atoms, 36 k-points): 12 s on 4 vCPUs (AMD EPYC).", "r²SCAN+rVV10 relaxation, 2 runs (18 atoms): 13 s (45 k-points, 8 steps) and 14 s (200 k-points, 2 steps) on 16 vCPUs (AMD EPYC).", "r²SCAN+rVV10 single point with band energies, 3 runs (18 atoms, 45 k-points): from 5 s (bands at 30 k-points) to 11 s (bands at 170 k-points) on 16 vCPUs (AMD EPYC), summing to 26 s.", "r²SCAN+rVV10+SOC single point with band energies, 2 runs (18 atoms, 36 k-points): 14 s (bands at 14 k-points) and 27 s (with a search for the band edges over many further k-points) on 16 vCPUs (AMD EPYC).", "Together these used 28 vCPU-minutes."]}}